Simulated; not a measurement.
{"formula": "RhCu14Zn", "space_group": "Amm2", "property": "relaxed structure and formation energy", "method": {"name": "r²SCAN", "program": "dft", "known_error": "On alloys and other crystals with few anions or none in our tests, it missed measured formation enthalpies by 0.05 eV per atom and volumes by 1.5% on average. Its competing phases and elements may have used any of our builds. Put on one zero, their energies agreed within 0.13 meV per atom in nine of ten, but about one magnetic run in fifty ended in another state."}, "notes": ["A learned potential took the relaxation's first steps, and DFT finished it. No distortion of lower symmetry was looked for, except any that an order of spins or orbitals brings, so the crystal may be unstable against one.", "The hull is built from a list of measured and predicted phases of these elements, in the same method. Most of those were relaxed by a learned potential and then loosely by DFT, which in a few left the potential's cell as it was.", "In our tests the cohesive energies of 22 transition metals missed by 0.4 eV per atom on average, and a compound carries its elements' errors in proportion.", "The states at the Fermi level are averaged over about 0.1 eV.", "A label such as Cu1 counts that element's sites, in the structure's order.", "The formation energy is relative to fcc Rh, fcc Cu and hcp Zn.", "Our list of phases has no other structure of this formula, so none was compared."], "values": {"formation_energy_eV_per_atom": -0.027, "energy_above_hull_meV_per_atom": 28, "cohesive_energy_eV_per_atom": 3.87, "band_gap_eV": 0.0, "states_at_fermi_level_per_eV_per_atom": 0.36, "unenhanced_sommerfeld_coefficient_mJ_per_K2_per_mol_of_atoms": 0.85, "density_g_per_cm3": 9.35, "volume_Å3_per_atom": 11.74, "magnetic_order": "none", "dimensions_of_bonding": 3, "is_polar": true, "nearest_neighbours_Å": {"Cu–Cu": 2.52, "Rh–Zn": 2.54}, "neighbours": {"Rh": "2 Zn at 2.54 Å and 10 Cu (4 at 2.56, 2 at 2.58 and 4 at 2.59 Å) [anticuboctahedron]", "Cu1, Cu2 and Cu6": "12 Cu at 2.52 to 2.58 Å [anticuboctahedron]", "Cu3": "11 Cu (3 at 2.54, 6 at 2.55 and 2 at 2.57 Å) and 1 Zn at 2.55 Å [cuboctahedron]", "Cu4": "11 Cu at 2.52 to 2.58 Å and 1 Rh at 2.58 Å [cuboctahedron]", "Cu5": "8 Cu at 2.53 to 2.58 Å, 2 Zn at 2.55 and 2.57 Å and 2 Rh at 2.56 Å [anticuboctahedron]", "Cu7": "10 Cu at 2.52 to 2.57 Å, 1 Zn at 2.59 Å and 1 Rh at 2.59 Å [cuboctahedron]", "Zn": "2 Rh at 2.54 Å and 10 Cu (4 at 2.55, 2 at 2.57 and 4 at 2.59 Å) [anticuboctahedron]"}, "lowest_mixture_of_other_formulas": [{"formula": "Cu", "share_of_atoms": 0.875}, {"formula": "RhZn", "space_group": "Pm-3m", "share_of_atoms": 0.125, "formation_energy_eV_per_atom": -0.436, "structure_is_from": "the Materials Project"}], "energy_above_that_mixture_meV_per_atom": 28}, "structure": {"cell": {"a": 8.337, "b": 5.072, "c": 8.888}, "sites": [["Rh", "2a", 0, 0, 0], ["Cu", "2b", 0.5, 0, 0.1719], ["Cu", "2b", 0.5, 0, 0.6705], ["Cu", "4c", 0.2497, 0, 0.335], ["Cu", "4c", 0.2538, 0, 0.8345], ["Cu", "4d", 0, 0.2492, 0.7498], ["Cu", "4e", 0.5, 0.2485, 0.4202], ["Cu", "8f", 0.255, 0.2498, 0.5864], ["Zn", "2a", 0, 0, 0.501]], "relaxed_in": "r²SCAN", "before_relaxation": {"source": "a calculated one from the Alexandria database", "space_group": "Amm2", "cell": {"a": 8.444, "b": 5.15, "c": 9.016}, "sites": [["Rh", "2a", 0, 0, 0], ["Cu", "2b", 0.5, 0, 0.1713], ["Cu", "2b", 0.5, 0, 0.6699], ["Cu", "4c", 0.2502, 0, 0.3344], ["Cu", "4c", 0.2537, 0, 0.8343], ["Cu", "4d", 0, 0.2489, 0.7497], ["Cu", "4e", 0.5, 0.2484, 0.4197], ["Cu", "8f", 0.2548, 0.2499, 0.5862], ["Zn", "2a", 0, 0, 0.5006]]}}, "notes_on_the_results": {"notes": ["No lower state came from starting with parallel or opposed spins."]}, "run_times": {"relaxation_and_ground_state": ["The learned potential PET-MAD, first guess at the structure, which DFT may not use (16 atoms): 9 s on 4 vCPUs (AMD EPYC).", "r²SCAN single point, 3 runs (16 atoms): from 41 s (180 k-points, light settings) to 64 s (48 k-points, spin-polarised) on 4 vCPUs (Intel Xeon), summing to 2.6 min.", "r²SCAN single point, 9 runs: from 23 s (16 atoms, 180 k-points, spin-polarised, light settings) to 97 s (16 atoms, 1,200 k-points) on 16 vCPUs (Intel Xeon), summing to 9.3 min.", "r²SCAN relaxation, 2 runs (16 atoms): 21 s (240 k-points, 4 steps) and 90 s (1,200 k-points, 5 steps) on 16 vCPUs (Intel Xeon).", "r²SCAN single point with band energies (16 atoms, 256 k-points, bands at 222 k-points): 54 s on 16 vCPUs (Intel Xeon).", "Together these used 3.4 vCPU-hours."]}}